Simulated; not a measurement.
{"formula": "Mg2Pd3Zn", "space_group": "Cmmm", "property": "Bader charges", "method": {"name": "r²SCAN, with Bader's analysis of the density", "program": "our DFT code", "known_error": "In our tests on over 100 crystals, our DFT code's and VASP's mean charges of an element differed by 0.01 e in the median, and by about 0.3 e at most, in perchlorates, where our DFT code's match a calculation with all the electrons."}, "notes": ["Sites are numbered by element in the order of the structure's list, and are given only where an element's atoms differ by 0.05 e or more.", "A Bader charge is not an oxidation state: in a salt it's usually smaller, and in an alloy it also counts how the atoms share the space.", "Our own script averages the atoms' charges, and gives any maximum of the density on a bond between two like atoms of a non-metal or metalloid to those atoms.", "Electrons between the atoms, as in an electride, count as an atom's unless the density has a maximum there."], "values": {"mean_charges_e": {"Mg": 1.58, "Pd": -1.18, "Zn": 0.37}, "charges_of_unlike_sites_e": {"Pd1": -1.28, "Pd2": -1.13}, "mean_basin_volumes_Å3": {"Mg": 5.5, "Pd": 22.4, "Zn": 12.1}}, "structure": {"cell": {"a": 4.219, "b": 12.654, "c": 6.76}, "sites": [["Mg", "2a", 0, 0, 0], ["Mg", "2d", 0, 0, 0.5], ["Mg", "4i", 0, 0.3336, 0], ["Pd", "4l", 0, 0.5, 0.2571], ["Pd", "8n", 0, 0.1691, 0.2617], ["Zn", "4j", 0, 0.3343, 0.5]], "relaxed_in": "r²SCAN", "starting_structure": "a calculated one from the Alexandria database"}, "ground_state": {"method": "r²SCAN", "program": "our DFT code", "energy_above_hull_meV_per_atom": 6, "magnetic_order": "none"}, "run_times": {"this_property": ["Our DFT code, r²SCAN single point with Bader charges (12 atoms, 480 k-points): 46 s on 4 vCPUs (AMD EPYC)."]}}